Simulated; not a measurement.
{"formula": "Ba3Pb2ThO9", "space_group": "P-3m1", "property": "effective masses", "method": {"name": "r²SCAN without spin–orbit coupling or phonons, as the bare bands' conductivity masses, averaged over each edge's carriers at 300 K", "program": "The DFT code and BoltzTraP2 26.3.1", "known_error": "We have no test on the bands of thorium, whose masses depend strongly on the functional."}, "notes": ["A carrier's mass is the harmonic mean over directions.", "The distance to the next band is the least at one k-point, among the states within 0.1 eV of the edge.", "In reality an actinide's 5f bands are much changed by spin–orbit coupling and by correlation, which are left out, so the figures for any edge that is made of them are only a rough guide.", "The remaining notes are on the crystal's structure and ground state.", "The gap in r²SCAN is typically 20 to 30% too narrow, by our tests."], "values": {"electron_mass_mₑ": 0.3, "electron_masses_by_direction_mₑ": {"in the ab plane": 0.26, "along c": 0.43}, "electron_density_of_states_mass_mₑ": 0.3, "effective_density_of_conduction_states_at_300_K_per_cm3": 4.1e+18, "conduction_bottom_at": "Γ", "distance_to_the_next_conduction_band_eV": 3.27, "hole_mass_mₑ": 0.79, "hole_masses_by_direction_mₑ": {"in the ab plane": 0.78, "along c": 0.81}, "hole_density_of_states_mass_mₑ": 1.3, "effective_density_of_valence_states_at_300_K_per_cm3": 3.5e+19, "valence_top_at": "K", "distance_to_the_next_valence_band_eV": 0.57}, "structure": {"cell": {"a": 6.166, "c": 7.681}, "sites": [["Ba", "1a", 0, 0, 0], ["Ba", "2d", "1/3", "2/3", 0.3013], ["Pb", "2d", "1/3", "2/3", 0.8339], ["Th", "1b", 0, 0, 0.5], ["O", "3e", 0.5, 0, 0], ["O", "6i", 0.1678, 0.8322, 0.6791]], "relaxed_in": "r²SCAN", "starting_structure": "a calculated one from the Alexandria database"}, "ground_state": {"method": "r²SCAN", "program": "dft", "energy_above_hull_meV_per_atom": 36, "magnetic_order": "none"}, "run_times": {"this_property": ["r²SCAN single point with band energies, 2 runs (15 atoms, 36 k-points): 22 s (bands at 38 k-points) and 24 s (bands at 53 k-points) on 4 vCPUs (Intel Xeon).", "r²SCAN single point with band energies, 4 runs (15 atoms, 36 k-points): from 18 s (bands at 320 k-points) to 34 s (bands at 257 k-points) on 16 vCPUs (Intel Xeon), summing to 1.8 min.", "BoltzTraP2, band interpolation and Boltzmann transport (15 atoms, 3 bands, 541 irreducible k-points): 15 s on 4 vCPUs (AMD EPYC).", "Together these used 32 vCPU-minutes."]}}